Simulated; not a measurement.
{"formula": "Ga2VBr8", "space_group": "C2/m", "property": "refractive index and optical absorption", "method": {"name": "r²SCAN+U+rVV10 by independent particles, moved to HSE06's gap, without excitons, local fields, phonons or spin–orbit coupling", "program": "dft", "known_error": "We have no test on magnets, and in our tests on 54 other crystals with direct gaps over 1.2 eV, it missed the refractive index measured below the gap by 3% on average."}, "notes": ["In a magnet one shift for all transitions is crude, and those within an ion's own shell, which colour many such crystals, are missing. Local fields would lower the index and the absorption most for light polarised perpendicular to its chains.", "The onsets share the error of HSE06's gap. In our tests on 44 magnetic insulators of 3d metals, HSE06 missed the measured gap, mostly an edge of absorption, by 0.7 eV on average, and was usually too wide.", "The remaining notes are on the crystal's structure and ground state.", "In our tests on five chlorides and bromides, the gap in r²SCAN with a U was up to 1.5 eV too narrow.", "r²SCAN+U+rVV10 can choose the wrong magnetic order, or give one to a crystal that really has none."], "caution": "The crystal's structure or ground state is in some doubt; see the notes after the results.", "structure": {"cell": {"a": 13.264, "b": 7.996, "c": 6.276, "beta": 93.39}, "sites": [["Ga", "4i", 0.1759, 0, 0.6195], ["V", "2a", 0, 0, 0], ["Br", "4i", 0.1725, 0, 0.2434], ["Br", "4i", 0.3425, 0, 0.7354], ["Br", "8j", 0.0837, 0.226, 0.7578]], "relaxed_in": "r²SCAN+U+rVV10 (U = 1 eV on V)", "starting_structure": "a calculated one from the Open Quantum Materials Database"}, "values": {"refractive_index_at_long_wavelengths": 1.9, "electronic_permittivity": 3.6, "refractive_index_at_589_nm": 1.95, "refractive_index_at_589_nm_by_polarisation": {"along b": 1.88, "at 39° from a": 1.96, "at 36° from c": 1.99}, "birefringence_at_long_wavelengths": 0.093, "birefringence_at_589_nm": 0.108, "abbe_number": 26, "onset_of_direct_absorption_at_1_per_μm_eV": 3.77, "onset_above_band_gap_eV": 0.61, "onset_of_direct_absorption_at_10_per_μm_eV": 5.17, "direct_absorption_at_589_nm_per_μm": 0, "efficiency_of_an_ideal_solar_cell_0.5_μm_thick_by_direct_absorption_percent": 0.8}, "ground_state": {"method": "r²SCAN+U+rVV10", "program": "dft", "energy_above_hull_meV_per_atom": 0, "magnetic_order": "antiferromagnetic"}, "notes_on_the_results": {"notes": ["Every transition is moved up by 0.84 eV, which makes the least direct gap 3.18 eV, as in HSE06. That is also its band gap, to within 0.02 eV.", "The transition across r²SCAN+U+rVV10's least direct gap is forbidden or nearly so: its Kane energy 2|p|²/m is under 0.01 eV. The first transition at that point whose mean Kane energy is 1 eV or more lies 1.13 eV higher.", "Direct absorption that is under 1 per μm, but can still matter in a thick piece, begins at the least direct gap of 3.18 eV.", "Some polarisation reaches 1 per μm at 3.44 eV, and at 4.29 eV all of them do, a spread of 0.85 eV. The first polarisation lies at 25° from c and the last along b, 90° apart.", "Up to 10 eV, the mean ε₂, smoothed by 0.1 eV, has peaks of 0.80 at 4.4 eV, 3.3 at 6.7 eV and 4.7 at 8.0 eV.", "Sunlight (AM1.5G) offers 1.2 mA/cm² above the band gap of 3.16 eV, of which a film 500 nm thick on a mirror, with no reflection at its front, absorbs 0.3. With only the radiative loss of a perfect absorber with that gap, a film's efficiency would be 0.8%.", "The remaining notes are on the crystal's structure and ground state.", "The crystal's relaxation moved far from the starting structure."]}, "run_times": {"this_property": ["HSE06 single point with band energies (22 atoms, 16 k-points, bands at 4 k-points, spin-polarised): 68 s on 32 vCPUs (AMD EPYC).", "r²SCAN+U+rVV10 single point with independent-particle optics (22 atoms, 72 k-points, 221 bands, k·p interpolation between the k-points, spin-polarised): 2.1 min on 16 vCPUs (Intel Xeon).", "r²SCAN+U+rVV10 single point with independent-particle optics (22 atoms, 72 k-points, 1 k-point for the optics, 52 empty bands, spin-polarised): 83 s on 16 vCPUs (Intel Xeon).", "Together these used 93 vCPU-minutes."]}}